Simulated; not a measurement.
{"formula": "Na2B2Se7", "space_group": "C2/c", "property": "electric field gradients and quadrupole couplings", "method": {"name": "r²SCAN", "program": "dft", "known_error": "In our tests on 74 crystals, 83 quadrupole couplings of various elements lay typically 10% from the measured ones, and within 25% four times in five, though small ones can be far off."}, "notes": ["The gradients are for atoms at rest. Vzz is the tensor's principal value of largest size. A coupling is the size of eQVzz/h, for the isotope's tabulated quadrupole moment Q (Stone, IAEA, INDC(NDS)-0833, 2021). A site's number counts its element's sites in the structure's order.", "The remaining notes are on the crystal's structure and ground state.", "The gap in r²SCAN is typically 20 to 30% too narrow, by our tests."], "caution": "Some of these results are doubtful; see the notes after them.", "structure": {"cell": {"a": 14.981, "b": 6.766, "c": 11.95, "beta": 119.25}, "sites": [["Na", "8f", 0.1081, 0.2193, 0.0402], ["B", "8f", 0.1175, 0.2824, 0.3501], ["Se", "4e", 0, 0.4795, 0.25], ["Se", "8f", 0.0868, 0.003, 0.2753], ["Se", "8f", 0.1227, 0.3172, 0.5224], ["Se", "8f", 0.2378, 0.3886, 0.3323]], "relaxed_in": "r²SCAN", "starting_structure": "a measured one from the Crystallography Open Database"}, "values": {"sites": {"Na": {"Vzz_1e21_V_per_m2": -0.32, "asymmetry": 0.27, "isotope": "23Na", "quadrupole_coupling_size_MHz": 0.796, "highest_NQR_line_MHz": 0.403}, "B": {"Vzz_1e21_V_per_m2": 0.168, "asymmetry": 0.37, "Vzz_axis": "towards a neighbouring Se", "isotope": "11B", "quadrupole_coupling_size_MHz": 0.165, "highest_NQR_line_MHz": 0.084}, "Se1": {"Vzz_1e21_V_per_m2": 24.8, "asymmetry": 0.83}, "Se2": {"Vzz_1e21_V_per_m2": 49.4, "asymmetry": 0.85}, "Se3": {"Vzz_1e21_V_per_m2": 50.7, "asymmetry": 0.79}, "Se4": {"Vzz_1e21_V_per_m2": 46.1, "asymmetry": 0.99}}}, "ground_state": {"method": "r²SCAN", "program": "dft", "energy_above_hull_meV_per_atom": 0, "magnetic_order": "none"}, "notes_on_the_results": {"notes": ["By Löwdin's projections, B's p orbital along the axis of Vzz holds 0.79 electrons, and the two across it 0.80 each on average. These counts move charge from anions to cations, so they compare only between sites with like neighbours, and to about 0.03 electron. In our tests an imbalance of under 0.2 electron followed the gradient poorly.", "Where the asymmetry is near 1, Vzz's sign and axis say little."]}, "run_times": {"this_property": ["r²SCAN single point with electric field gradients (22 atoms, 72 k-points): 13 s on 16 vCPUs (AMD EPYC).", "r²SCAN single point (22 atoms, 72 k-points): 16 s on 16 vCPUs (AMD EPYC).", "Together these used 7.7 vCPU-minutes."]}}